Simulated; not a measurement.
{"material": "amorphous In₆₆Hf₂₈Zn₆ oxide", "nominal_atomic_percent": {"Hf": 10.73, "In": 25.29, "O": 61.69, "Zn": 2.3}, "how_its_cells_were_made": "The learned potential PET-MAD-S 1.6 cooled 6 melts of about 103 atoms (starting temperature 3900 to 4500 K) at 97 to 260 K/ps, with its pressure corrected to DFT's, to 45% of their starting temperature, and then to 300 K in a few ps. VASP, in r²SCAN+rVV10 without spin, then relaxed each glass's atoms and volume at 0 K. Springs kept the hot anions from pairing. So fast a quench leaves more disorder than a real glass has, and the composition may really crystallise or unmix.", "cell": "Number 4 of 6. One cell's values scatter about the glass's.", "atoms_in_the_cell": {"Hf": 11, "In": 26, "O": 63, "Zn": 2}, "structure": {"method": "A learned potential's quench, last relaxed in r²SCAN+rVV10 by our DFT code.", "cubic_cell_side_angstrom": 10.964, "positions_angstrom": {"Hf": [[6.85, 5.62, 1.61], [0.85, 9.04, 5.1], [10.17, 1.01, 5.81], [2.24, 6.07, 6.84], [7.24, 8.79, 10.09], [6.23, 0.22, 6.75], [9.87, 3.73, 0.17], [2.88, 0.46, 7.22], [10.05, 6.9, 0.01], [8.42, 6.13, 8.29], [4.67, 0.19, 0.3]], "In": [[0.23, 8.98, 8.59], [0.14, 3.87, 8.16], [4.43, 8.58, 5.72], [8.02, 3.28, 6.8], [6.41, 2.64, 3.99], [9.39, 3.58, 3.44], [1.84, 3.06, 5.05], [6.81, 6.22, 5.13], [9.25, 10.56, 0.85], [3.96, 5.17, 3.95], [3.79, 8.75, 8.98], [3.17, 2.9, 1.86], [5.25, 5.81, 9.4], [1.17, 0.89, 10.2], [10.41, 6.19, 5.65], [0.97, 6.0, 2.8], [3.41, 10.61, 3.11], [4.44, 7.74, 1.48], [8.64, 0.78, 8.93], [2.14, 5.83, 10.68], [1.42, 8.84, 1.27], [6.5, 10.15, 3.56], [0.45, 1.01, 2.85], [8.56, 9.11, 6.43], [6.54, 3.07, 9.71], [9.03, 8.1, 2.93]], "O": [[1.56, 6.9, 4.79], [3.13, 4.08, 0.2], [1.37, 1.34, 6.23], [1.82, 5.27, 8.63], [7.48, 6.83, 3.3], [3.85, 7.07, 10.28], [0.34, 10.78, 1.13], [4.64, 10.04, 7.4], [5.99, 0.79, 4.79], [0.83, 4.54, 6.28], [3.66, 7.35, 7.44], [4.69, 9.01, 3.53], [6.4, 7.56, 0.69], [6.37, 4.15, 5.61], [9.39, 4.88, 6.93], [8.18, 7.03, 6.47], [9.9, 5.26, 9.5], [8.34, 0.2, 6.13], [6.98, 1.76, 7.92], [7.59, 10.82, 10.69], [9.82, 2.17, 7.55], [5.32, 9.61, 10.11], [4.49, 1.57, 6.75], [8.49, 2.56, 10.25], [2.12, 4.28, 3.24], [6.53, 9.25, 5.56], [10.68, 10.0, 6.78], [0.32, 2.86, 10.04], [10.74, 10.69, 4.33], [7.54, 9.9, 8.21], [8.82, 8.48, 0.58], [2.63, 9.79, 5.79], [5.07, 1.81, 10.27], [9.89, 8.16, 4.86], [10.11, 5.46, 3.74], [3.31, 4.43, 5.85], [2.43, 1.47, 3.37], [4.83, 6.62, 5.18], [5.0, 5.93, 2.38], [10.36, 10.75, 9.65], [4.6, 3.25, 3.32], [8.76, 5.52, 0.84], [10.16, 2.49, 1.76], [8.38, 10.1, 2.76], [0.37, 5.28, 0.75], [0.65, 7.47, 7.07], [2.45, 6.96, 1.63], [6.14, 4.71, 10.96], [2.14, 10.04, 8.82], [10.91, 2.43, 4.38], [6.7, 7.18, 8.89], [10.75, 7.61, 1.94], [7.44, 3.92, 2.68], [9.25, 7.83, 9.17], [8.44, 2.42, 4.91], [1.7, 9.41, 3.28], [7.23, 4.56, 8.37], [0.85, 7.86, 10.36], [4.66, 4.05, 8.56], [2.82, 1.14, 0.62], [5.33, 0.38, 2.13], [3.41, 9.57, 1.04], [2.41, 1.7, 8.73]], "Zn": [[4.79, 3.51, 6.74], [3.47, 2.97, 9.65]]}}, "density": {"method": "The volume that VASP's r²SCAN+rVV10 gave after the learned potential's quench.", "known_error": "It was 4% from the measured density (root mean square) in 45 oxide glasses and dense films.", "g_per_cm3": 7.67}, "thermal_conductivity": {"method": "Calculated by the harmonic theory of Allen and Feldman, in r²SCAN+rVV10 without spin, by our plane-wave PAW DFT code. That relaxed the cell's atoms again at its volume, to 0.003 eV/Å, and found its force constants by perturbation theory, at 500 eV and Γ. They were interpolated to 4×4×4 wavevectors, with the long-ranged forces of the Born charges. A mode's diffusivity sums its couplings to the others by the heat flux, and we gave that sum's delta function a Gaussian's standard deviation of 0.98 meV, which is four spacings of the lower half of the modes. The modes have Bose–Einstein statistics, and the structure is frozen at every temperature. Anharmonicity, the long free paths of sound waves, any electrons' heat and a film's interfaces are left out.", "known_error": "It usually reads low, and it failed its check on films. For about 55 bulk oxide glasses at room temperature, it gave a median 0.8 of the measured value, and 0.65 to 1.1 for eight in ten. About a quarter of those were measured as diffusivities, which we multiplied by our own heat capacities. For 19 oxide and nitride films the median was 0.8 too, but that range was 0.5 to 1.6, and it predicted the changes between one laboratory's films no better than assuming none. In–Zn and In–Ga–Zn oxides read 0.45 to 0.75, and no oxide of Hf or Zr could be checked. Other temperatures are nearly unchecked, and the cold values can be much lower still, as Si₃N₄'s was at 100 K.", "cautions": ["Some of these results are doubtful; see the notes after them."], "at_300_k_w_per_m_k": 0.799, "along_x_y_and_z_at_300_k_w_per_m_k": [0.805, 0.802, 0.789], "by_temperature_w_per_m_k": {"100 K": 0.426, "150 K": 0.571, "200 K": 0.675, "250 K": 0.748, "300 K": 0.799, "400 K": 0.86, "500 K": 0.893, "600 K": 0.913}, "notes_on_the_results": {"cautions": ["In this cell, the Bragg reflections are near or over our limit for a glass, so there may be some crystalline order."]}}, "dielectric_response": {"method": "Perturbation theory in r²SCAN+rVV10 by our DFT code, on a shifted 2×2×2 mesh, with the ions' part from the harmonic modes at Γ. One soft mode can dominate that part in a cell.", "known_error": "These weren't themselves checked against measurements. In 356 oxide cells both constants were a median 2% above those of a method in VASP, whose static constant erred by about 25% against measured oxides. That one was 1.6 to 1.8 times too high for five of nine films with much La or Zr, and only 0.4 to 0.6 of the four highest measured constants, those of Nb₂O₅, SrTa₂O₆, LaLuO₃ and a bismuth borate.", "electronic_dielectric_constant": 4.4, "static_dielectric_constant": 16.8, "mean_born_charges_e": {"Hf": 4.9, "In": 3.31, "O": -2.29, "Zn": 2.22}}, "notes_on_the_results": {"remarks": ["1 of the 6 melts showed Bragg peaks at first, and ended amorphous only when cooled again, faster."]}, "run_times": ["r²SCAN+rVV10 relaxation, perturbation theory with a field and Allen–Feldman sums in our DFT code (102 atoms): 1,316 s on 16 vCPUs (AMD EPYC)."]}